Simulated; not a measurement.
{"formula": "Hf4MnNiP2", "space_group": "Pm", "property": "electric field gradients and quadrupole couplings", "method": {"name": "r²SCAN", "program": "our DFT code", "known_error": "In our tests on 74 crystals, none a known magnet or with a U, 83 quadrupole couplings lay typically 10% from the measured ones, but small ones can be far off, and in four salts with nearly degenerate d orbitals Fe's Mössbauer splittings were mostly 1.6 to 3 times too large."}, "notes": ["The gradients are for atoms at rest. Vzz is the tensor's principal value of largest size. A coupling is the size of eQVzz/h, for the isotope's tabulated quadrupole moment Q (Stone, IAEA, INDC(NDS)-0833, 2021). A site's number counts its element's sites in the structure's order.", "Spin–orbit coupling is left out, which can move the gradients at and beside Hf. In our tests it moved some heavy elements' by next to nothing, and Bi's in Bi₂Se₃ by over half.", "The gradient at Ni is less sure than the known error says. In our repeats of gradients over 0.3 × 10²¹ V/m² that passed our other checks, our DFT code's and VASP's sizes differed by over a quarter at 17 of 48 sites of Ni and 12 of 44 of Ir, against 4% of all others.", "The gradients are those of the magnetic state, whose order, uneven filling of the orbitals or slight distortion can give a site a gradient or an asymmetry that the structure's symmetry forbids. Where it makes a site's atoms differ, the largest is given. An NQR line leaves out the hyperfine field of that order, which would split it.", "The remaining notes are on the crystal's structure and ground state.", "r²SCAN can give a metal moments that are too large, or that the real one lacks, and can choose the wrong order."], "caution": "Some of these results are doubtful; see the notes after them.", "structure": {"cell": {"a": 5.218, "b": 3.591, "c": 7.471, "beta": 109.52}, "sites": [["Hf", "1a", 0, 0, 0], ["Hf", "1a", 0.4927, 0, 0.4906], ["Hf", "1b", 0.0651, 0.5, 0.6403], ["Hf", "1b", 0.563, 0.5, 0.1433], ["Mn", "1a", 0.4183, 0, 0.8579], ["Ni", "1b", 0.1366, 0.5, 0.2816], ["P", "1a", 0.9229, 0, 0.3566], ["P", "1b", 0.6464, 0.5, 0.7767]], "relaxed_in": "r²SCAN", "starting_structure": "a calculated one from the Open Quantum Materials Database"}, "values": {"sites": {"Hf1": {"Vzz_1e21_V_per_m2": -13.1, "asymmetry": 0.24, "isotope": "177Hf", "quadrupole_coupling_size_MHz": 1064, "highest_NQR_line_MHz": 227}, "Hf2": {"Vzz_1e21_V_per_m2": 7.22, "asymmetry": 0.92, "isotope": "177Hf", "quadrupole_coupling_size_MHz": 588, "highest_NQR_line_MHz": 115}, "Hf3": {"Vzz_1e21_V_per_m2": 8.94, "asymmetry": 0.26, "isotope": "177Hf", "quadrupole_coupling_size_MHz": 729, "highest_NQR_line_MHz": 155}, "Hf4": {"Vzz_1e21_V_per_m2": -9.69, "asymmetry": 0.95, "isotope": "177Hf", "quadrupole_coupling_size_MHz": 790, "highest_NQR_line_MHz": 153}, "Mn": {"Vzz_1e21_V_per_m2": 4.41, "asymmetry": 0.31, "Vzz_axis": "along b", "isotope": "55Mn", "quadrupole_coupling_size_MHz": 35.2, "highest_NQR_line_MHz": 10.4}, "Ni": {"Vzz_1e21_V_per_m2": 2.93, "asymmetry": 0.84, "isotope": "61Ni", "quadrupole_coupling_size_MHz": 11.5, "highest_NQR_line_MHz": 6.38}, "P1": {"Vzz_1e21_V_per_m2": 0.96, "asymmetry": 0.91}, "P2": {"Vzz_1e21_V_per_m2": 1.5, "asymmetry": 0.95}}}, "ground_state": {"method": "r²SCAN", "program": "our DFT code", "energy_above_hull_meV_per_atom": 67, "magnetic_order": "antiferromagnetic"}, "notes_on_the_results": {"notes": ["By Löwdin's projections, Mn's d orbitals hold 5.79 electrons, and dxy + dx²−y² − (dxz + dyz)/2 − dz² is +0.04, with z along the axis of Vzz. These counts move charge from anions to cations, so they compare only between sites with like neighbours, and to about 0.03 electron. A positive imbalance makes Vzz more positive, but uneven p orbitals, which aren't counted, often outweigh it.", "At Hf1, Hf2, Hf3, Hf4, Ni, P1 and P2, a coarser mesh of k-points may change the gradient by up to a quarter, or by 0.04 × 10²¹ V/m² where it is small.", "Where the asymmetry is near 1, Vzz's sign and axis say little."]}, "run_times": {"this_property": ["Our DFT code, r²SCAN single point with electric field gradients, 2 runs (16 atoms, spin-polarised): 3.4 min (336 k-points) and 5.9 min (702 k-points) on 16 vCPUs (AMD EPYC).", "Our DFT code, r²SCAN single point (16 atoms, 336 k-points, spin-polarised): 4.1 min on 16 vCPUs (AMD EPYC).", "Together these used 3.6 vCPU-hours."]}}